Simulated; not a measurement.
{"formula": "FeNi2CuN", "space_group": "P4/mmm", "property": "plasma frequency and Fermi velocity", "method": {"name": "r²SCAN", "program": "The DFT code and BoltzTraP2 26.3.1", "known_error": "In our tests on 28 metals, its plasma frequencies missed the measured ones by 13% in the median and were mostly too high, most of all in the magnets Fe and FeSn, at 1.7 and 2.6 times the measured."}, "notes": ["BoltzTraP2 interpolated the bands from 195 irreducible k-points. The sums over the Fermi surface are at 300 K, without spin–orbit coupling. The plasma frequency is Drude's, unscreened. All electrons are taken to have one mean free path λ, which isn't calculated. Correlations that make electrons heavier are left out.", "These are the figures of the magnetic order that is given, and can change much with that order.", "The remaining notes are on the crystal's structure and ground state.", "r²SCAN can give a metal moments that are too large, or that the real one lacks, and can choose the wrong order."], "caution": "The crystal's structure or ground state is in some doubt; see the notes after the results.", "values": {"plasma_frequency_eV": 2.23, "rms_fermi_velocity_1e5_m_per_s": 1.91, "resistivity_times_mean_free_path_1e-16_ohm_m2": 21.4, "lowest_plasma_frequency_eV": 1.79, "highest_plasma_frequency_eV": 2.43, "resistivity_times_mean_free_path_along_best_axis_1e-16_ohm_m2": 18.4, "resistivity_times_mean_free_path_along_worst_axis_1e-16_ohm_m2": 31.8}, "structure": {"cell": {"a": 3.726, "c": 3.762}, "sites": [["Fe", "1a", 0, 0, 0], ["Ni", "2e", 0, 0.5, 0.5], ["Cu", "1c", 0.5, 0.5, 0], ["N", "1b", 0, 0, 0.5]], "relaxed_in": "r²SCAN", "starting_structure": "a calculated one from the Alexandria database"}, "ground_state": {"method": "r²SCAN", "program": "dft", "energy_above_hull_meV_per_atom": 55, "magnetic_order": "antiferromagnetic", "kind_of_order_is_decided_in_this_method": false}, "notes_on_the_results": {"notes": ["The plasma frequency is 2.43 eV in the ab plane and 1.79 along c, with a root mean square of 2.23. On their own k-mesh, these sums have 0.55 states per eV and atom at the Fermi level.", "The resistivity times λ is 18.4 × 10⁻¹⁶ Ω m² in the ab plane and 31.8 along c, with a harmonic mean of 21.4.", "The remaining notes are on the crystal's structure and ground state.", "The magnetic order is undecided, since the lowest states are too close to rank with confidence."]}, "run_times": {"this_property": ["r²SCAN single point with band energies, 3 runs (10 atoms, 980 k-points, spin-polarised): from 18 s (bands at 80 k-points) to 31 s (bands at 320 k-points) on 16 vCPUs (AMD EPYC), summing to 68 s.", "BoltzTraP2, band interpolation and Boltzmann transport, 2 runs (10 atoms, 12 bands): 5 s (80 irreducible k-points) and 5 s (195 irreducible k-points) on 4 vCPUs (AMD EPYC).", "Together these used 19 vCPU-minutes."]}}